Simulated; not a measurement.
{"formula": "MnInWO6", "space_group": "P4_2nm", "property": "band gap", "method": {"name": "HSE06, without phonons or spin–orbit coupling, but for the values that name the coupling", "program": "dft", "known_error": "In our tests on 44 magnetic insulators of 3d metals, HSE06 missed the measured gap, mostly an edge of absorption, by 0.7 eV on average, and was usually too wide."}, "notes": ["The least direct gap is taken within one spin.", "HSE06's band edges were sought on its k-mesh, at points where the ground state's bands lie at or near their edges, and where its own levels pointed to a narrower gap. So a place that symmetry doesn't fix is usually taken from those bands, and is only rough.", "That is with the moments along c, and is only an estimate, since a magnet's band edges may be other states in the two methods.", "Coordinates of k are in the reciprocal axes of the conventional cell.", "The remaining notes are on the crystal's structure and ground state.", "r²SCAN+U can choose the wrong magnetic order, or give one to a crystal that really has none."], "values": {"band_gap_eV": 2.34, "gap_type": "indirect", "valence_top_at": "R", "conduction_bottom_at": "near k = (0.5, 0.17, 0.5)", "least_direct_gap_eV": 2.39, "least_direct_gap_at": "near k = (0.5, 0.08, 0.5)", "band_gap_with_spin_orbit_eV": 2.34, "sizes_of_the_largest_moments_within_atomic_spheres_μB": {"Mn": 3.39}}, "structure": {"cell": {"a": 4.771, "c": 9.17}, "sites": [["Mn", "2a", 0, 0, 0], ["In", "2a", 0, 0, 0.3316], ["W", "2a", 0, 0, 0.6652], ["O", "4c", 0.1807, 0.1807, 0.8342], ["O", "4c", 0.1936, 0.1936, 0.5222], ["O", "4c", 0.209, 0.209, 0.1587]], "relaxed_in": "r²SCAN+U (U = 1.7 eV on Mn and 3 eV on W)", "starting_structure": "a calculated one from the Alexandria database"}, "ground_state": {"method": "r²SCAN+U", "program": "dft", "energy_above_hull_meV_per_atom": 59, "band_gap_eV": 0.92, "band_gap_with_spin_orbit_eV": 0.91, "magnetic_order": "ferromagnetic"}, "notes_on_the_results": {"notes": ["At their nearest, the two edges' k-points lie 0.22 Å⁻¹ apart.", "Both edges belong to the majority spin.", "Spin–orbit coupling doesn't change the gap in r²SCAN+U on this structure, and so is taken not to change HSE06's."]}, "run_times": {"this_property": ["HSE06 single point with band energies (18 atoms, 75 k-points, bands at 7 k-points, spin-polarised): 65 s on 16 vCPUs (AMD EPYC)."]}}